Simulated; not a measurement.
{"formula": "MgPdAuSn", "space_group": "F-43m", "property": "optical response and colour of a metal", "method": {"name": "r²SCAN", "program": "dft", "known_error": "In our tests on 21 metals, its reflectance near 633 nm missed the measured one by 4 percentage points in the median, but by 19 to 28 in copper, TiN and AuAl₂, and in an earlier test by 38 in VN."}, "notes": ["The spectrum is that of independent particles, without local fields or spin–orbit coupling. The free electrons' damping isn't calculated, but taken as 0.1 eV. The transitions between bands are smeared by 0.1 eV, and their lifetimes, which would smooth peaks and dips, are left out.", "A reflectance is a flat surface's at normal incidence, and the colour is that of its mirror reflection in daylight. They and ε are means over polarisations. The film is free-standing and has that mean ε, and the sunlight is AM1.5G. The sphere is far smaller than the wavelength, and a value for a range is a mean over photon energy.", "r²SCAN puts the filled d bands of Au too high, so any transitions from them begin too low, in a true metal by some tenths of an eV.", "The lowest plasmon is taken as the first energy at which ε₁ rises through zero with an ε₂ under 2, or under 5 if that zero is sharp. The strongest peak of energy loss can lie far higher. Over 8 eV ε₁ often grazes zero, so the plasmon can be many eV wide, and another zero could have counted. Its energy hasn't been tested against measurement."], "structure": {"cell": {"a": 6.586}, "sites": [["Mg", "4a", 0, 0, 0], ["Pd", "4c", 0.25, 0.25, 0.25], ["Au", "4d", 0.75, 0.75, 0.75], ["Sn", "4b", 0.5, 0.5, 0.5]], "relaxed_in": "r²SCAN", "starting_structure": "a calculated one from the Alexandria database"}, "values": {"unscreened_plasma_energy_of_free_electrons_eV": 6.6, "lowest_plasmon_eV": 12.96, "interband_onset_eV": null, "reflectance_percent": {"450 nm": 63, "550 nm": 61, "633 nm": 58, "650 nm": 57}, "permittivity_at_633_nm": {"ε1": -1.3, "ε2": 25}, "interband_ε2": {"0.5 eV": 34, "0.75 eV": 46, "1 eV": 18, "1.25 eV": 8.0, "1.5 eV": 13, "2 eV": 25, "3 eV": 11, "5 eV": 5.6}, "plasmonic_quality_−ε1/ε2_at_633_nm": 0.05, "colour_CIELAB": {"L*": 82, "a*": -1, "b*": -2, "C*": 2}, "sunlight_absorbed_by_an_opaque_piece_percent": 34, "daylight_through_a_10_nm_film_percent": 19, "absorption_of_a_small_sphere_in_water_um2_per_um3": {"400 to 700 nm": 14, "700 to 1350 nm": 6.6}, "mean_interband_ε2_from_800_to_2500_nm": 24}, "ground_state": {"method": "r²SCAN", "program": "dft", "energy_above_hull_meV_per_atom": 92, "magnetic_order": "none"}, "notes_on_the_results": {"notes": ["The mean ε₁ first rises through zero at 1.52 eV, but with an ε₂ of 15 that is too damped to count as a plasmon. The lowest zero that is sharp, or has little loss, is the plasmon at 12.96 eV.", "Up to 8 eV, the mean ε₂ of the transitions between bands has local peaks of 53 at 0.7 eV and 25 at 2.0 eV. It is already over 1 at 0.3 eV, the lowest energy that is looked at, so no onset is given. A clear window, in which it stays under 1 just above the plasmon, is looked for only where the plasmon lies under 5 eV.", "Between 0.5 and 5 eV, a small sphere of it in water absorbs with its most prominent peak at 1.41 eV, where its cross-section for each volume is 13 μm² per μm³ and ε is −5.3 + 11i. By 5 eV that cross-section has risen further, to 83. The sphere's plasmon needs ε₁ near −3.5 and a small ε₂."]}, "run_times": {"this_property": ["r²SCAN single point with independent-particle optics (4 atoms, 1,024 k-points, 58 bands, k·p interpolation between the k-points): 28 s on 4 vCPUs (Intel Xeon)."]}}